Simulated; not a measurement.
{"formula": "C12H18MoS6", "space_group": "P-1", "property": "relaxed structure and formation energy", "method": {"name": "r²SCAN+rVV10", "program": "dft", "known_error": "On molecular and organic crystals with hydrogen in our tests, none with a Hubbard U, it put 14 formation energies 0.1 eV per atom below their measured enthalpies, and made volumes 5% too small, on average. Its competing phases and elements may have used any of our builds. Put on one zero, their energies agreed within 0.13 meV per atom in nine of ten, but about one magnetic run in fifty ended in another state."}, "notes": ["The hull is built from a list of measured and predicted phases of these elements, in the same method. Most of those were relaxed by a learned potential and then loosely by DFT, which in a few left the potential's cell as it was.", "In our tests the cohesive energies of 22 transition metals missed by 0.4 eV per atom on average, and a compound carries its elements' errors in proportion.", "The formation energy leaves out zero-point energy, which matters with so much hydrogen.", "The cohesive energy is relative to free atoms, and not to free molecules.", "An organic compound can lie far above the hull and still keep, since its bonds change only over high barriers.", "The groups are judged by their atoms' distances, and leave out bonds to metals.", "A label such as C1 counts that element's sites, in the structure's order.", "Our list of phases has no other structure of this formula, so none was compared."], "caution": "Some of these results are doubtful; see the notes after them.", "structure": {"cell": {"a": 6.993, "b": 8.846, "c": 14.493, "alpha": 82.43, "beta": 83.09, "gamma": 71.64}, "sites": [["Mo", "2i", 0.2321, 0.0361, 0.2527], ["C", "2i", 0.0374, 0.7913, 0.5625], ["C", "2i", 0.124, 0.5331, 0.2472], ["C", "2i", 0.1565, 0.1944, 0.4557], ["C", "2i", 0.1427, 0.3233, 0.9533], ["C", "2i", 0.1974, 0.258, 0.5396], ["C", "2i", 0.2121, 0.6669, 0.2475], ["C", "2i", 0.2179, 0.714, 0.4994], ["C", "2i", 0.2181, 0.248, 0.046], ["C", "2i", 0.4091, 0.6394, 0.2667], ["C", "2i", 0.4277, 0.7476, 1.0086], ["C", "2i", 0.4171, 0.2155, 0.0637], ["C", "2i", 0.451, 0.5258, 0.7132], ["H", "2i", -0.022, 0.362, 0.9568], ["H", "2i", 0.0355, 0.4215, 0.7654], ["H", "2i", 0.1389, 0.4578, 0.3139], ["H", "2i", 0.0983, 0.3801, 0.5467], ["H", "2i", 0.1681, 0.1845, 0.6035], ["H", "2i", 0.1951, 0.4268, 0.9278], ["H", "2i", 0.2042, 0.4541, 0.1936], ["H", "2i", 0.1906, 0.7549, 0.4263], ["H", "2i", 0.2539, 0.5834, 0.5076], ["H", "2i", 0.1987, 0.2373, 0.901], ["H", "2i", 0.2861, 0.7651, 0.9783], ["H", "2i", 0.3081, 0.5236, 0.6917], ["H", "2i", 0.3498, 0.744, 0.5146], ["H", "2i", 0.354, 0.2568, 0.537], ["H", "2i", 0.3965, 0.8264, 0.0645], ["H", "2i", 0.4178, 0.593, 0.7745], ["H", "2i", 0.4807, 0.6247, 0.0417], ["H", "2i", 0.4814, 0.4046, 0.3417], ["S", "2i", 0.0476, 0.2034, 0.132], ["S", "2i", 0.0654, 0.8581, 0.2172], ["S", "2i", 0.0768, 0.8759, 0.6551], ["S", "2i", 0.3578, 0.0876, 0.387], ["S", "2i", 0.4925, 0.1341, 0.1723], ["S", "2i", 0.5047, 0.7963, 0.2616]], "relaxed_in": "r²SCAN+rVV10", "before_relaxation": {"source": "a measured one from the Crystallography Open Database", "space_group": "P-1", "cell": {"a": 7.03, "b": 8.979, "c": 14.827, "alpha": 83.99, "beta": 81.6, "gamma": 72.11}, "sites": [["Mo", "2i", 0.2313, 0.0208, 0.2544], ["C", "2i", 0.0368, 0.7951, 0.5642], ["C", "2i", 0.1136, 0.5294, 0.2444], ["C", "2i", 0.155, 0.189, 0.4513], ["C", "2i", 0.1547, 0.2951, 0.9649], ["C", "2i", 0.2047, 0.2549, 0.532], ["C", "2i", 0.2065, 0.6595, 0.2477], ["C", "2i", 0.22, 0.7086, 0.503], ["C", "2i", 0.2309, 0.221, 0.0539], ["C", "2i", 0.3997, 0.6324, 0.2639], ["C", "2i", 0.4158, 0.7678, 0.9991], ["C", "2i", 0.4241, 0.1907, 0.0701], ["C", "2i", 0.4604, 0.5299, 0.7194], ["H", "2i", 0.0123, 0.3057, 0.9685], ["H", "2i", 0.025, 0.4257, 0.768], ["H", "2i", 0.1173, 0.469, 0.3027], ["H", "2i", 0.1448, 0.3678, 0.5296], ["H", "2i", 0.1515, 0.2089, 0.5884], ["H", "2i", 0.1749, 0.3979, 0.9534], ["H", "2i", 0.1889, 0.4615, 0.1965], ["H", "2i", 0.2157, 0.7583, 0.4417], ["H", "2i", 0.2214, 0.6005, 0.5016], ["H", "2i", 0.2279, 0.2295, 0.9156], ["H", "2i", 0.2887, 0.7996, 0.9737], ["H", "2i", 0.3302, 0.5227, 0.7094], ["H", "2i", 0.3406, 0.7115, 0.5263], ["H", "2i", 0.3497, 0.2301, 0.5297], ["H", "2i", 0.4009, 0.8218, 0.0542], ["H", "2i", 0.4445, 0.5901, 0.7721], ["H", "2i", 0.4554, 0.6554, 0.0136], ["H", "2i", 0.4838, 0.4186, 0.3341], ["S", "2i", 0.0535, 0.1799, 0.1385], ["S", "2i", 0.0628, 0.8456, 0.2209], ["S", "2i", 0.0784, 0.8829, 0.6529], ["S", "2i", 0.3558, 0.0762, 0.3836], ["S", "2i", 0.4935, 0.1156, 0.1755], ["S", "2i", 0.4992, 0.785, 0.2608]]}}, "values": {"formation_energy_eV_per_atom": -0.124, "energy_above_hull_meV_per_atom": 113, "cohesive_energy_eV_per_atom": 4.42, "band_gap_eV": 1.16, "gap_is_direct": false, "least_direct_gap_eV": 1.22, "density_g_per_cm3": 1.78, "volume_Å3_per_atom": 11.36, "magnetic_order": "none", "covalent_groups_of_non_metals_per_formula_unit": {"C4H6S2": 3}, "dimensions_of_bonding": 0, "is_polar": false, "nearest_neighbours_Å": {"C–H": 1.09, "C–C": 1.38, "C–S": 1.71, "Mo–S": 2.36}, "neighbours": {"Mo": "6 S (3 at 2.36, 1 at 2.37 and 2 at 2.38 Å) [MoS₆ trigonal prism]", "C1, C3, C6, C8, C9 and C11": "2 C at 1.38 to 1.50 Å (121 to 122° apart) and 1 S at 1.71 Å", "C2, C4, C5, C7, C10 and C12": "3 H at 1.09 to 1.10 Å and 1 C at 1.49 to 1.50 Å", "H1, H2, H3, H4, H5, H6, H7, H8, H9, H10, H11, H12, H13, H14, H15, H16, H17 and H18": "1 C at 1.09 to 1.10 Å", "S1, S2, S3, S4, S5 and S6": "1 C at 1.71 Å and 1 Mo at 2.36 to 2.38 Å (C–S–Mo 107 to 109°)"}, "lowest_mixture_of_other_formulas": [{"formula": "CH4", "space_group": "I-43m", "share_of_atoms": 0.608, "formation_energy_eV_per_atom": -0.258, "structure_is_from": "the Materials Project"}, {"formula": "C", "share_of_atoms": 0.203}, {"formula": "S", "share_of_atoms": 0.108}, {"formula": "MoS2", "space_group": "P6_3/mmc", "share_of_atoms": 0.081, "formation_energy_eV_per_atom": -0.991, "structure_is_from": "the Materials Project"}], "energy_above_that_mixture_meV_per_atom": 113}, "measured": ["Measured at 213 K: a = 7.030 Å, b = 8.979 Å, c = 14.827 Å, α = 83.99°, β = 81.60° and γ = 72.11° (Inorganic Chemistry, 2000; COD 4300132). The relaxed volume is 4.4% smaller. In the measured cell, the relaxed fractional coordinates put every atom but H within 0.29 Å of its measured place, and every H within 0.52 Å. A measured place of H is often rough, above all where it was found with X-rays, which hardly see H and put it too near the atom that it is bonded to."], "notes_on_the_results": {"notes": ["DFT reaches this structure both by itself and after a learned potential has taken the relaxation's first steps. No distortion of lower symmetry was looked for, except any that an order of spins or orbitals brings, so the crystal may be unstable against one.", "The strongest bonds, judged by their lengths, form separate MoC₁₂H₁₈S₆ groups, and the shortest contact between those is H–H at 2.11 Å. Between atoms other than H it is C–S at 3.45 Å.", "The formation energy is relative to bcc Mo, graphite, H₂ molecules and orthorhombic S₈.", "No moments survive from a start with parallel spins.", "The band gap is indirect, from the zone-boundary point k = (0.5, 0, 0.5) to Γ. The least direct gap lies at Γ. Here k is in the reciprocal axes of the conventional cell.", "In our tests on crystals of molecules, so narrow a gap in r²SCAN+rVV10 was typically 25 to 40% narrower than HSE06's."]}, "run_times": {"relaxation_and_ground_state": ["The learned potential PET-MAD, first guess at the structure, which DFT may not use (74 atoms): 53 s on 4 vCPUs (Intel Xeon).", "r²SCAN+rVV10 single point, 2 runs (74 atoms, 12 k-points, spin-polarised): 35 to 37 s each on 16 vCPUs (Intel Xeon).", "r²SCAN+rVV10 relaxation, 5 runs (74 atoms): from 14 s (24 k-points, 2 steps) to 8.0 min (24 k-points, spin-polarised, 19 steps) on 16 vCPUs, summing to 13 min.", "r²SCAN+rVV10 single point with band energies, 2 runs (74 atoms, 18 k-points): 43 s (bands at 36 k-points) and 67 s (bands at 55 k-points) on 16 vCPUs (Intel Xeon).", "Together these used 4.3 vCPU-hours."]}}